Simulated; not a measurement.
{"formula": "Ba2SbBr", "space_group": "C2/c", "property": "Mössbauer parameters", "of": {"nucleus": "121Sb"}, "method": {"name": "r²SCAN+rVV10", "program": "dft", "known_error": "In our tests its isomer shifts missed 16 measured ones by 0.5 mm/s on average, and its quadrupole couplings missed 83 measured ones of various elements, three of them Sb's, by 10% in the median."}, "notes": ["The parameters are for atoms at rest. Velocities are for the γ ray of 37.13 keV. The coupling is eQVzz, for the ground level's tabulated quadrupole moment Q of −543 mb (Stone, IAEA, INDC(NDS)-0833, 2021). A site's number counts its element's sites in the structure's order.", "The isomer shift is against InSb, from the density at the nucleus by a straight line that is fitted to the measured shifts of 16 sites. In our tests that line put InSb itself at +0.47 mm/s, and not at zero. How well it ranks similar crystals hasn't been tested.", "Spin–orbit coupling is left out, which can move the gradients at and beside Sb. In our tests it moved some heavy elements' by next to nothing, and Bi's in Bi₂Se₃ by over half.", "The remaining notes are on the crystal's structure and ground state.", "Without spin–orbit coupling, a narrow gap in r²SCAN+rVV10 of a compound of Sb, Te, Hg or Tl can be too wide as well as too narrow."], "values": {"sites": {"Sb1": {"isomer_shift_mm_per_s": 1.11, "quadrupole_coupling_mm_per_s": -2.16, "Vzz_1e21_V_per_m2": 4.92, "asymmetry": 0.64, "Vzz_axis": "at 60° to its shortest bond (to Ba)"}, "Sb2": {"isomer_shift_mm_per_s": 1.09, "quadrupole_coupling_mm_per_s": -0.77, "Vzz_1e21_V_per_m2": 1.76, "asymmetry": 0.73, "Vzz_axis": "along a"}}, "mean_isomer_shift_mm_per_s": 1.1}, "structure": {"cell": {"a": 9.737, "b": 19.666, "c": 8.416, "beta": 124.21}, "sites": [["Ba", "8f", 0.2434, 0.062, 0.2368], ["Ba", "8f", 0.2441, 0.1872, 0.7618], ["Sb", "4e", 0, 0.6846, 0.25], ["Sb", "4e", 0, 0.9399, 0.25], ["Br", "4e", 0, 0.1896, 0.25], ["Br", "4e", 0, 0.4357, 0.25]], "relaxed_in": "r²SCAN+rVV10", "starting_structure": "a calculated one from the Alexandria database"}, "ground_state": {"method": "r²SCAN+rVV10", "program": "dft", "energy_above_hull_meV_per_atom": 24, "magnetic_order": "none"}, "notes_on_the_results": {"notes": ["By Löwdin's projections, Sb1's valence shell holds 1.52 s and 4.06 p electrons, of which the p orbital along the axis of Vzz holds 1.36 electrons, and the two across it 1.35 each on average; Sb2's valence shell holds 1.52 s and 4.05 p electrons, of which the p orbital along the axis of Vzz holds 1.35 electrons, and the two across it 1.35 each on average. These counts move charge from anions to cations, so they compare only between sites with like neighbours, and to about 0.03 electron. In our tests an imbalance of under 0.2 electron followed the gradient poorly. In a few test crystals an s electron was worth about −19 mm/s of shift, and a p electron +1."]}, "run_times": {"this_property": ["r²SCAN+rVV10 single point with electric field gradients (16 atoms, 63 k-points): 29 s on 16 vCPUs (Intel Xeon).", "r²SCAN+rVV10 single point (16 atoms, 63 k-points): 31 s on 16 vCPUs (Intel Xeon).", "Together these used 16 vCPU-minutes."]}}